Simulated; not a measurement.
{"formula": "BaHfGeO5", "space_group": "C2/c", "property": "relaxed structure and formation energy", "method": {"name": "r²SCAN", "program": "dft", "known_error": "On oxides and halides in our tests, it missed measured formation enthalpies by 0.07 eV per atom and volumes by 1% on average. Its competing phases and elements may have used any of our builds. Put on one zero, their energies agreed within 0.13 meV per atom in nine of ten, but about one magnetic run in fifty ended in another state."}, "notes": ["A learned potential took the relaxation's first steps, and DFT finished it. No distortion of lower symmetry was looked for, except any that an order of spins or orbitals brings, so the crystal may be unstable against one.", "The values with spin–orbit coupling rest on a further run, with no atom moved. All the others leave it out.", "The hull is built from a list of measured and predicted phases of these elements, in the same method. Most of those were relaxed by a learned potential and then loosely by DFT, which in a few left the potential's cell as it was.", "In our tests the cohesive energies of 22 transition metals missed by 0.4 eV per atom on average, and a compound carries its elements' errors in proportion.", "A label such as O1 counts that element's sites, in the structure's order.", "The formation energy is relative to bcc Ba, hcp Hf, diamond Ge and O₂ molecules.", "Our list of phases has no other structure of this formula, so none was compared.", "The gap in r²SCAN is typically 20 to 30% too narrow, by our tests."], "caution": "Some of these results are doubtful; see the notes after them.", "structure": {"cell": {"a": 7.142, "b": 9.547, "c": 7.619, "beta": 113.71}, "sites": [["Ba", "4e", 0, 0.3315, 0.25], ["Hf", "4a", 0, 0, 0], ["Ge", "4e", 0, 0.6875, 0.25], ["O", "4e", 0, 0.0649, 0.25], ["O", "8f", 0.0906, 0.206, 0.6108], ["O", "8f", 0.192, 0.425, 0.9054]], "relaxed_in": "r²SCAN", "before_relaxation": {"source": "a calculated one from the Alexandria database", "space_group": "C2/c", "cell": {"a": 7.227, "b": 9.625, "c": 7.691, "beta": 113.94}, "sites": [["Ba", "4e", 0, 0.3306, 0.25], ["Hf", "4a", 0, 0, 0], ["Ge", "4e", 0, 0.6872, 0.25], ["O", "4e", 0, 0.0619, 0.25], ["O", "8f", 0.0887, 0.2061, 0.6087], ["O", "8f", 0.1936, 0.4263, 0.9034]]}}, "values": {"formation_energy_eV_per_atom": -2.98, "energy_above_hull_meV_per_atom": 9, "cohesive_energy_eV_per_atom": 6.29, "band_gap_eV": 4.23, "gap_is_direct": false, "least_direct_gap_eV": 4.24, "density_g_per_cm3": 6.54, "volume_Å3_per_atom": 14.86, "magnetic_order": "none", "formation_energy_with_spin_orbit_eV_per_atom": -2.979, "band_gap_with_spin_orbit_eV": 4.22, "least_direct_gap_with_spin_orbit_eV": 4.24, "dimensions_of_bonding": 3, "is_polar": false, "nearest_neighbours_Å": {"Ge–O": 1.77, "Hf–O": 2.0, "Ba–O": 2.55}, "neighbours": {"Ba": "9 O (7 at 2.55 to 2.83 and 2 at 3.53 Å) and 1 Ge at 3.40 Å [2 more O at 3.79 Å]", "Hf": "6 O (2 at 2.00 and 4 at 2.14 Å) [HfO₆ octahedron, angles 86 to 94°]", "Ge": "4 O at 1.77 Å [GeO₄ tetrahedron, angles 105 to 112°]", "O1": "2 Hf at 2.00 Å (144° apart) and 1 Ba at 2.55 Å", "O2": "1 Ge at 1.77 Å, 1 Hf at 2.14 Å (Ge–O–Hf 130°) and 2 Ba at 2.70 and 2.83 Å", "O3": "1 Ge at 1.77 Å, 1 Hf at 2.14 Å (Ge–O–Hf 147°) and 2 Ba at 2.72 and 3.53 Å"}, "shortest_distances_of_other_pairs_Å": {"Hf–Ge": 3.54, "Ba–Hf": 3.67, "Hf–Hf": 3.81}, "lowest_mixture_of_other_formulas": [{"formula": "BaGeO3", "space_group": "C2/c", "share_of_atoms": 0.625, "formation_energy_eV_per_atom": -2.502, "structure_is_from": "OQMD"}, {"formula": "HfO2", "space_group": "P2_1/c", "share_of_atoms": 0.375, "formation_energy_eV_per_atom": -3.802, "structure_is_from": "the Materials Project"}], "energy_above_that_mixture_meV_per_atom": 9}, "notes_on_the_results": {"notes": ["In a separate calculation of its elastic constants at 0 K, a strain lowered the structure's energy, so it came out mechanically unstable. These values are for it undistorted.", "Through its 9 O, Ba shares edges with 4 Ba, 4 Hf and 3 Ge, and corners with 2 Hf and 2 Ge. Through its 6 O, Hf shares edges with 4 Ba, and corners with 2 Ba, 2 Hf (Hf–O–Hf 144°) and 4 Ge. Through its 4 O, Ge shares edges with 3 Ba, and corners with 2 Ba and 4 Hf.", "No moments survive from a start with parallel spins.", "The band gap is indirect, from the zone-boundary point k = (0.5, 0.5, 0) to Γ. The least direct gap lies at Γ. Here k is in the reciprocal axes of the conventional cell."]}, "run_times": {"relaxation_and_ground_state": ["The learned potential PET-MAD, first guess at the structure, which DFT may not use (16 atoms): 17 s on 4 vCPUs (Intel Xeon).", "r²SCAN single point, 2 runs (16 atoms): 10 s (30 k-points) and 19 s (45 k-points, spin-polarised) on 4 vCPUs (AMD EPYC).", "r²SCAN single point (16 atoms, 180 k-points): 17 s on 16 vCPUs (AMD EPYC).", "r²SCAN relaxation (16 atoms, 45 k-points, 4 steps): 12 s on 16 vCPUs (Intel Xeon).", "r²SCAN single point with band energies (16 atoms, 45 k-points, bands at 107 k-points): 16 s on 16 vCPUs (AMD EPYC).", "r²SCAN single point with band energies (16 atoms, 45 k-points, bands at 27 k-points): 15 s on 4 vCPUs (AMD EPYC).", "r²SCAN+SOC single point with band energies (16 atoms, 30 k-points, bands at 11 k-points): 14 s on 16 vCPUs (AMD EPYC).", "Together these used 20 vCPU-minutes."]}}